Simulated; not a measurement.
{"formula": "Ba2Mg2GeSi", "space_group": "P-6m2", "property": "orbital make-up of the electronic states", "method": {"name": "r²SCAN, with Löwdin's projections of the states", "program": "our DFT code", "known_error": "In our tests on 61 crystals, our DFT code and VASP agreed within 0.05 eV on a centre and 1 point on a share nine times in ten, but another choice of orbitals often changes a share by 10 to 60% of itself, and typically moves a centre by 0.1 eV, or by 0.3 for an early metal's d and 0.7 for a metal's p."}, "notes": ["Our DFT code projects the states on free atoms' orbitals, made orthogonal by Löwdin's method, and our own script averages over energy, so counts and shares are approximate.", "A shell's centre is the mean energy of the middle 80% of its filled states, over all its element's atoms, and its marks are the means around their 10% and 90% points. Its count includes its share of the bonds, so a formally empty shell has one too.", "Energies are from the valence-band top, and states are counted down to −17 eV. A shell may have gaps between its marks, so its centre is a mean and needn't be a level. Weight in a distant band can pull a mark far out, and the centre too.", "The shares of the highest filled and the lowest empty state are means over any states that are degenerate with them. Those within 0.3 eV can differ, since a flatter band nearby can outweigh that state.", "The rest of the states lies in shells that aren't named, such as most elements' outer s, or in no orbital, as between the atoms. Most metals' empty p shells aren't projected on, so their neighbours' counts and shares take in part of that weight.", "The empty d shell of Ba is projected on for the shares, and not for the counts.", "The d shell of Ba is wide enough to take in part of the neighbours' states, so its weight in the filled states can be too high.", "These states are calculated without spin–orbit coupling, which would split Ba 5p."], "caution": "The crystal's structure or ground state is in some doubt; see the notes after the results.", "values": {"filled_shells": {"Ba 5p": {"electrons_per_atom": 6.0, "centre_eV": -13.87, "lower_mark_eV": -14.0, "upper_mark_eV": -13.8}, "Ge 4s": {"electrons_per_atom": 1.7, "centre_eV": -7.79, "lower_mark_eV": -8.1, "upper_mark_eV": -6.1}, "Ge 4p": {"electrons_per_atom": 4.4, "centre_eV": -1.42, "lower_mark_eV": -3.1, "upper_mark_eV": -0.6}, "Si 3p": {"electrons_per_atom": 4.4, "centre_eV": -1.44, "lower_mark_eV": -3.1, "upper_mark_eV": -0.7}}, "shares_within_0.3_eV_of_the_valence_band_top_percent": {"Ge 4p": 46, "Si 3p": 37, "Ba 5d": 10, "the rest": 7}, "shares_within_0.3_eV_of_the_conduction_band_bottom_percent": {"Ba 5d": 76, "Si 3p": 4, "Ge 4p": 4, "the rest": 15}, "shares_of_the_highest_filled_state_percent": {"Ge 4p": 51, "Si 3p": 43, "the rest": 7}, "shares_of_the_lowest_empty_state_percent": {"Ba 5d": 77, "Si 3p": 4, "Ge 4p": 3, "Ge 4s": 1, "the rest": 16}}, "structure": {"cell": {"a": 4.712, "c": 9.593}, "sites": [["Ba", "2g", 0, 0, 0.2493], ["Mg", "1c", "1/3", "2/3", 0], ["Mg", "1f", "2/3", "1/3", 0.5], ["Ge", "1d", "1/3", "2/3", 0.5], ["Si", "1e", "2/3", "1/3", 0]], "relaxed_in": "r²SCAN", "starting_structure": "a calculated one from the Open Quantum Materials Database"}, "ground_state": {"method": "r²SCAN", "program": "our DFT code", "energy_above_hull_meV_per_atom": 91, "magnetic_order": "none"}, "notes_on_the_results": {"notes": ["The highest energy at which Ba 5p holds most of the states is −13.70 eV, and the next band begins 5.30 eV above that.", "The remaining notes are on the crystal's structure and ground state.", "Another structure of this formula, one from OQMD in space group P4mm, lies 91 meV per atom below the crystal.", "In r²SCAN, a gap as narrow as this crystal's is often half the real one, or less."]}, "run_times": {"this_property": ["Our DFT code, r²SCAN single point with density of states, 2 runs (6 atoms, 147 k-points, 1,176-point k-mesh for the density of states): 34 to 44 s each on 4 vCPUs (Intel Xeon).", "Of these, the runs added for the analysis of the shells (methods run: r²SCAN) used 2.9 vCPU-minutes.", "Of these, the runs added for the analysis of the band edges (methods run: r²SCAN) used 2.3 vCPU-minutes.", "A calculation may also rest on runs that weren't added for it."]}}